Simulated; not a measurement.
{"formula": "La3Mg7Ag4", "space_group": "C2/m", "property": "Bader charges", "method": {"name": "r²SCAN, with Bader's analysis of the density", "program": "our DFT code", "known_error": "In our tests on over 100 crystals, our DFT code's and VASP's mean charges of an element differed by 0.01 e in the median, and by about 0.3 e at most, in perchlorates, where our DFT code's match a calculation with all the electrons."}, "notes": ["Sites are numbered by element in the order of the structure's list, and are given only where an element's atoms differ by 0.05 e or more.", "A Bader charge is not an oxidation state: in a salt it's usually smaller, and in an alloy it also counts how the atoms share the space.", "Our own script averages the atoms' charges, and gives any maximum of the density on a bond between two like atoms of a non-metal or metalloid to those atoms.", "Electrons between the atoms, as in an electride, count as an atom's unless the density has a maximum there."], "structure": {"cell": {"a": 16.678, "b": 4.782, "c": 10.24, "beta": 123.24}, "sites": [["La", "2a", 0, 0, 0], ["La", "4i", 0.3041, 0, 0.2942], ["Mg", "2c", 0, 0, 0.5], ["Mg", "4i", 0.1582, 0, 0.4272], ["Mg", "4i", 0.323, 0, 0.9826], ["Mg", "4i", 0.4909, 0, 0.6948], ["Ag", "4i", 0.1166, 0, 0.8328], ["Ag", "4i", 0.3372, 0, 0.723]], "relaxed_in": "r²SCAN", "starting_structure": "a calculated one from the Alexandria database"}, "values": {"mean_charges_e": {"La": 1.24, "Mg": 1.02, "Ag": -2.71}, "charges_of_unlike_sites_e": {"La1": 1.41, "La2": 1.15, "Mg1": 0.75, "Mg2": 0.92, "Mg3": 1.29, "Mg4": 0.99, "Ag1": -2.74, "Ag2": -2.68}, "mean_basin_volumes_Å3": {"La": 27.1, "Mg": 12.1, "Ag": 43.9}}, "ground_state": {"method": "r²SCAN", "program": "our DFT code", "energy_above_hull_meV_per_atom": 26, "magnetic_order": "none"}, "run_times": {"this_property": ["Our DFT code, r²SCAN single point with Bader charges (14 atoms, 288 k-points): 26 s on 16 vCPUs (AMD EPYC)."]}}